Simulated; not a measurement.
{"formula": "MgAu5Bi", "space_group": "P4/mmm", "property": "orbital make-up of the electronic states", "method": {"name": "r²SCAN, with Löwdin's projections of the states", "program": "our DFT code", "known_error": "In our tests on 61 crystals, our DFT code and VASP agreed within 0.05 eV on a centre and 1 point on a share nine times in ten, but another choice of orbitals often changes a share by 10 to 60% of itself, and typically moves a centre by 0.1 eV, or by 0.3 for an early metal's d and 0.7 for a metal's p."}, "notes": ["Our DFT code projects the states on free atoms' orbitals, made orthogonal by Löwdin's method, and our own script averages over energy, so counts and shares are approximate.", "A shell's centre is the mean energy of the middle 80% of its filled states, over all its element's atoms, and its marks are the means around their 10% and 90% points. Its count includes its share of the bonds, so a formally empty shell has one too.", "Energies are from the Fermi level, and states are counted down to −12 eV, or −17 for Bi 6s and Bi 6p. A shell may have gaps between its marks, so its centre is a mean and needn't be a level. Weight in a distant band can pull a mark far out, and the centre too.", "Densities of states are of both spins, and are converged to about 5%, except beside narrow peaks and in dips. Those at the Fermi level are averaged over about 0.1 eV, so beside a steep edge they take in its tail.", "These states are calculated without spin–orbit coupling, which would split Au 5d and Bi 6p."], "caution": "Some of these results are doubtful; see the notes after them.", "structure": {"cell": {"a": 4.042, "c": 8.7}, "sites": [["Mg", "1a", 0, 0, 0], ["Au", "1c", 0.5, 0.5, 0], ["Au", "4i", 0, 0.5, 0.2389], ["Bi", "1d", 0.5, 0.5, 0.5]], "relaxed_in": "r²SCAN", "starting_structure": "a calculated one from the Alexandria database"}, "values": {"filled_shells": {"Au 5d": {"electrons_per_atom": 9.7, "centre_eV": -4.63, "lower_mark_eV": -6.3, "upper_mark_eV": -2.9}, "Bi 6s": {"electrons_per_atom": 2.0, "centre_eV": -11.0, "lower_mark_eV": -12.1, "upper_mark_eV": -4.1}, "Bi 6p": {"electrons_per_atom": 3.3, "centre_eV": -3.2, "lower_mark_eV": -6.5, "upper_mark_eV": -0.5}}, "states_at_the_fermi_level_per_eV_per_atom": 0.3, "mean_states_per_eV_per_atom_in_ranges_from_the_fermi_level": {"−1.5 to 0 eV": 0.33, "−0.3 to 0 eV": 0.34, "0 to 0.3 eV": 0.31, "0 to 1.5 eV": 0.32}, "shares_at_the_fermi_level_percent": {"Bi 6p": 28, "Au 5d": 19, "Bi 6s": 1, "the rest": 52}, "states_at_the_fermi_level_per_eV_per_atom_of_its_element": {"Au 5d": 0.08, "Bi 6s": 0.016, "Bi 6p": 0.59}}, "ground_state": {"method": "r²SCAN", "program": "our DFT code", "energy_above_hull_meV_per_atom": 60, "magnetic_order": "none"}, "notes_on_the_results": {"notes": ["Within 1.5 eV of the Fermi level the density of states, per eV and atom and averaged over about 0.1 eV, is highest (0.44) at −0.45 eV. Within 1.5 eV of the Fermi level it is lowest (0.23) at −1.35 eV.", "The rest of the states lies in shells that aren't named, such as most elements' outer s, or in no orbital, as between the atoms. At the Fermi level it is so large that the named shells are a poor description. Most metals' empty p shells aren't projected on, so their neighbours' counts and shares take in part of that weight."]}, "run_times": {"this_property": ["Our DFT code, r²SCAN single point with density of states (7 atoms, 324 k-points, 2,048-point k-mesh for the density of states): 38 s on 4 vCPUs (AMD EPYC)."]}}